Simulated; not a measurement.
{"formula": "Sr2Pd6BAs", "space_group": "R-3m", "property": "orbital make-up of the electronic states", "method": {"name": "r²SCAN, with Löwdin's projections of the states", "program": "our DFT code", "known_error": "In our tests on 61 crystals, our DFT code and VASP agreed within 0.05 eV on a centre and 1 point on a share nine times in ten, but another choice of orbitals often changes a share by 10 to 60% of itself, and typically moves a centre by 0.1 eV, or by 0.3 for an early metal's d and 0.7 for a metal's p."}, "notes": ["Our DFT code projects the states on free atoms' orbitals, made orthogonal by Löwdin's method, and our own script averages over energy, so counts and shares are approximate.", "A shell's centre is the mean energy of the middle 80% of its filled states, over all its element's atoms, and its marks are the means around their 10% and 90% points. Its count includes its share of the bonds, so a formally empty shell has one too.", "Energies are from the Fermi level, and states are counted down to −12 eV, or −17 for B 2p, As 4s and As 4p. A shell may have gaps between its marks, so its centre is a mean and needn't be a level. Weight in a distant band can pull a mark far out, and the centre too.", "Densities of states are of both spins, and are converged to about 5%, except beside narrow peaks and in dips. Those at the Fermi level are averaged over about 0.1 eV, so beside a steep edge they take in its tail.", "The rest of the states lies in shells that aren't named, such as most elements' outer s, or in no orbital, as between the atoms. Most metals' empty p shells aren't projected on, so their neighbours' counts and shares take in part of that weight.", "The empty d shell of Sr is projected on for the shares, and not for the counts.", "The d shell of Sr is wide enough to take in part of the neighbours' states, so its weight at the Fermi level can be too high."], "values": {"filled_shells": {"Pd 4d": {"electrons_per_atom": 9.4, "centre_eV": -3.02, "lower_mark_eV": -4.9, "upper_mark_eV": -1.7}, "B 2p": {"electrons_per_atom": 2.5, "centre_eV": -4.22, "lower_mark_eV": -6.2, "upper_mark_eV": -0.5}, "As 4s": {"electrons_per_atom": 1.6, "centre_eV": -11.87, "lower_mark_eV": -12.1, "upper_mark_eV": -7.1}, "As 4p": {"electrons_per_atom": 3.9, "centre_eV": -3.76, "lower_mark_eV": -6.1, "upper_mark_eV": -0.6}}, "states_at_the_fermi_level_per_eV_per_atom": 0.48, "mean_states_per_eV_per_atom_in_ranges_from_the_fermi_level": {"−1.5 to 0 eV": 0.39, "−0.3 to 0 eV": 0.47, "0 to 0.3 eV": 0.48, "0 to 1.5 eV": 0.31}, "shares_at_the_fermi_level_percent": {"Pd 4d": 44, "As 4p": 17, "Sr 4d": 11, "B 2p": 9, "As 4s": 1, "the rest": 18}, "states_at_the_fermi_level_per_eV_per_atom_of_its_element": {"Sr 4d": 0.27, "Pd 4d": 0.35, "B 2p": 0.44, "As 4s": 0.026, "As 4p": 0.8}}, "structure": {"cell": {"a": 5.909, "c": 18.382}, "sites": [["Sr", "6c", 0, 0, 0.222], ["Pd", "18h", 0.1592, 0.8408, 0.6067], ["B", "3a", 0, 0, 0], ["As", "3b", 0, 0, 0.5]], "relaxed_in": "r²SCAN", "starting_structure": "a calculated one from the Alexandria database"}, "ground_state": {"method": "r²SCAN", "program": "our DFT code", "energy_above_hull_meV_per_atom": 32, "magnetic_order": "none"}, "notes_on_the_results": {"notes": ["Within 1.5 eV of the Fermi level the density of states, per eV and atom and averaged over about 0.1 eV, is highest (1.00) at the lower end of that range. Within 1.5 eV of the Fermi level it is lowest (0.19) at the upper end of that range."]}, "run_times": {"this_property": ["Our DFT code, r²SCAN single point with density of states, 2 runs (10 atoms, 7×7×7 k-mesh, 13×13×13 k-mesh for the density of states): 24 to 25 s each on 16 vCPUs (AMD EPYC).", "Of these, the runs added for the analysis of the shells (methods run: r²SCAN) used 6.4 vCPU-minutes.", "Of these, the runs added for the analysis of the Fermi level (methods run: r²SCAN) used 6.7 vCPU-minutes.", "A calculation may also rest on runs that weren't added for it."]}}